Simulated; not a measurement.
{"formula": "V3Ru3Si2", "space_group": "R3m", "property": "magnetic ground state among collinear orders", "method": {"name": "r²SCAN", "program": "dft", "known_error": "On metals of V to Ni other than oxides and halides in our tests, it told rightly whether a magnet has a net moment or is an antiferromagnet in 82 of 96, made strong magnets' net moments 14% too large on average, and gave moments to 13 of 22 that have no magnetic order. Its competing phases and elements may have used any of our builds. Put on one zero, their energies agreed within 0.13 meV per atom in nine of ten, but about one magnetic run in fifty ended in another state."}, "notes": ["The moments are spins alone, and a site's is that within a sphere whose radius is about 0.4 of its atom's shortest bond.", "A label such as V1 counts that element's sites, in the structure's order.", "Moments that are too large can reverse the polarisation's sign, as they do in iron.", "In our tests r²SCAN made most magnetic metals' net moments too large, a few by over half. A weak moment can be several times too large, and even a large one may not be real."], "caution": "Some of these results are doubtful; see the notes after them.", "structure": {"cell": {"a": 4.167, "c": 20.428}, "sites": [["V", "3a", 0, 0, 0], ["V", "3a", 0, 0, 0.1209], ["V", "3a", 0, 0, 0.4968], ["Ru", "3a", 0, 0, 0.3712], ["Ru", "3a", 0, 0, 0.6222], ["Ru", "3a", 0, 0, 0.8718], ["Si", "3a", 0, 0, 0.2464], ["Si", "3a", 0, 0, 0.7472]], "relaxed_in": "r²SCAN", "starting_structure": "a calculated one from the Alexandria database"}, "values": {"magnetic_order": "ferrimagnetic", "kind_of_order_is_decided_in_this_method": true, "net_moment_μB_per_formula_unit": 1.04, "magnetisation_T": 0.12, "site_moments_μB": {"V1": -0.32, "V2": 1.14, "V3": -0.4, "Ru1": 0.16, "Ru3": 0.23}, "spin_polarisation_at_fermi_level_percent": -80, "list_of_orders": [{"order": "the ground state's order (spins opposed in all of the V2–V3 pairs at 2.56 Å, none of the V2–V2 pairs at 4.17 Å, all of the V2–V3 pairs at 6.42 Å and none of the V2–V2 pairs at 7.22 Å)", "energy_meV_per_magnetic_atom": 0}, {"order": "spins opposed in all of the V2–V3 pairs at 2.56 Å, none of the V2–V2 pairs at 4.17 Å, 2/3 of the V2–V3 pairs at 6.42 Å and half of the V2–V2 pairs at 7.22 Å", "energy_meV_per_magnetic_atom": 12.6}, {"order": "spins opposed in 2/3 of the V2–V2 pairs at 4.17 Å and 1/3 at 7.22 Å (0.7 μB on only half of the V)", "energy_meV_per_magnetic_atom": 97}]}, "ground_state": {"method": "r²SCAN", "program": "dft", "energy_above_hull_meV_per_atom": 14}, "notes_on_the_results": {"notes": ["By their coarse meshes of k-points, the list's energies can be several meV off.", "The polarisation is averaged over about 0.1 eV, and is negative since it favours the minority spin.", "This is the lowest state found from 11 collinear starts. The list's distances and energies, per magnetic atom, are from rougher runs with fewer k-points, on the structure relaxed from parallel spins. With the full k-points, and relaxed only where that promised a gain, the best other state whose large spins aren't parallel (spins opposed in all of the V2–V3 pairs at 2.56 Å, none of V2–V2 at 4.17 Å, 2/3 of V2–V3 at 6.42 Å and half of V2–V2 at 7.22 Å) lies 12.4 meV per magnetic atom higher. The list leaves out further states, from +102 up. The atoms that count as magnetic here are 1/3 of the V."]}}